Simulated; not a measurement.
{"series": "A free film of non-polar orthorhombic (Pbcn) ZrO2 with (001) faces, 6 layers of cations thick, at its crystal's own lattice, with n × (H2O taken up) on each face of the cell", "what_changes": "the number n", "about": "These values are gathered from the members' own records, and the series may have further members that aren't given here. A pair of members is compared in the methods that have both. The methods disagree on it if two put it in opposite orders, each by more than any stated margin, and it's otherwise too close to tell if one is within that margin. Signs are counted likewise. A percentage is null where the mean size is within the margin. Agreement between methods doesn't show that they're right.", "quantities": [{"quantity": "the mean surface energy of its two faces, against free H2O at 0 K, in J/m²", "methods_and_checks": ["Single points, in VASP unless another code is named, on r²SCAN+rVV10 structures that the learned potential PET-MAD searched, at 0 K with static nuclei. One-shot HSE06 is HSE06's energy and levels on r²SCAN+rVV10's orbitals, without self-consistency. r²SCAN+rVV10's adsorption energies of water, with no vibrations, against 10 heats measured on oxides' powders: 39% off on average (our mark is 25%), and 10 are too large in size; the changes between them are 59% off (mark 50%), and 26 of 33 go the right way. This missed our marks. r²SCAN+rVV10's adsorption energies of water and ammonia, with no vibrations, against 6 from thermal desorption off single faces of TiO2 and MgO: 24% off on average (our mark is 25%), and 5 are too large in size; the changes between them are 40% off (mark 50%), and 6 of 6 go the right way. This met our marks. r²SCAN+rVV10's surface energies with water, against 7 measured on powders: 62% off on average (our mark is 25%), and 0 are too large in size; the changes between them are 92% off (mark 50%), and 13 of 17 go the right way. This missed our marks. A search with twice the effort, from another seed, found a lower form, by over 0.02 J/m², in 3 of 34 films with an ending or moved ions that keep their phase. The largest gain was 0.09 J/m², or 8% of their mean surface energy. The records give the forms so found, but a film with no such start may have missed as much."], "members": [{"member": "n = 1", "note": "A film that we count as having left this phase is 0.21 J/m² lower in r²SCAN+rVV10. ZrO2's free Pbcn crystal isn't quite a minimum in r²SCAN+rVV10. Any faces with which it leaves its phase are passed over, so its faces needn't be those that it has at other thicknesses.", "r²SCAN+rVV10": 0.889, "r²SCAN": 0.741, "PBEsol": 0.666, "LDA": 0.669, "one-shot HSE06": 0.684, "HSE06": 0.681}, {"member": "n = 2", "note": "A film that we count as having left this phase is 0.21 J/m² lower in r²SCAN+rVV10. ZrO2's free Pbcn crystal isn't quite a minimum in r²SCAN+rVV10. Any faces with which it leaves its phase are passed over, so its faces needn't be those that it has at other thicknesses.", "r²SCAN+rVV10": -0.211, "r²SCAN": -0.243, "PBEsol": -0.304, "LDA": -0.592, "one-shot HSE06": -0.13, "HSE06": -0.136}], "agreement": {"margin": 0.02, "all methods": {"on_each_member's_sign": {"agree": 2, "disagree": 0}, "on_each_pair's_order": {"agree": 1, "disagree": 0}}, "r²SCAN against r²SCAN+rVV10": {"on_each_member's_sign": {"agree": 2, "disagree": 0}, "on_each_pair's_order": {"agree": 1, "disagree": 0}, "mean_difference": -0.09, "mean_absolute_difference_as_percent_of_the_mean_size": 16.4, "mean_absolute_difference_in_changes_between_members_as_percent_of_their_mean_size": 10.5}, "PBEsol against r²SCAN+rVV10": {"on_each_member's_sign": {"agree": 2, "disagree": 0}, "on_each_pair's_order": {"agree": 1, "disagree": 0}, "mean_difference": -0.158, "mean_absolute_difference_as_percent_of_the_mean_size": 28.7, "mean_absolute_difference_in_changes_between_members_as_percent_of_their_mean_size": 11.8}, "LDA against r²SCAN+rVV10": {"on_each_member's_sign": {"agree": 2, "disagree": 0}, "on_each_pair's_order": {"agree": 1, "disagree": 0}, "mean_difference": -0.3, "mean_absolute_difference_as_percent_of_the_mean_size": 54.6, "mean_absolute_difference_in_changes_between_members_as_percent_of_their_mean_size": 14.6}, "one-shot HSE06 against r²SCAN+rVV10": {"on_each_member's_sign": {"agree": 2, "disagree": 0}, "on_each_pair's_order": {"agree": 1, "disagree": 0}, "mean_difference": -0.062, "mean_absolute_difference_as_percent_of_the_mean_size": 26.0, "mean_absolute_difference_in_changes_between_members_as_percent_of_their_mean_size": 26.0}, "HSE06 against r²SCAN+rVV10": {"on_each_member's_sign": {"agree": 2, "disagree": 0}, "on_each_pair's_order": {"agree": 1, "disagree": 0}, "mean_difference": -0.0665, "mean_absolute_difference_as_percent_of_the_mean_size": 25.7, "mean_absolute_difference_in_changes_between_members_as_percent_of_their_mean_size": 25.7}}}, {"quantity": "the film's energy over the compound's usual crystal, against free H2O at 0 K, in meV per cation", "methods_and_checks": ["Single points, in VASP unless another code is named, on r²SCAN+rVV10 structures that the learned potential PET-MAD searched, at 0 K with static nuclei. One-shot HSE06 is HSE06's energy and levels on r²SCAN+rVV10's orbitals, without self-consistency. r²SCAN+rVV10's adsorption energies of water, with no vibrations, against 10 heats measured on oxides' powders: 39% off on average (our mark is 25%), and 10 are too large in size; the changes between them are 59% off (mark 50%), and 26 of 33 go the right way. This missed our marks. r²SCAN+rVV10's adsorption energies of water and ammonia, with no vibrations, against 6 from thermal desorption off single faces of TiO2 and MgO: 24% off on average (our mark is 25%), and 5 are too large in size; the changes between them are 40% off (mark 50%), and 6 of 6 go the right way. This met our marks. r²SCAN+rVV10's surface energies with water, against 7 measured on powders: 62% off on average (our mark is 25%), and 0 are too large in size; the changes between them are 92% off (mark 50%), and 13 of 17 go the right way. This missed our marks. A search with twice the effort, from another seed, found a lower form, by over 0.02 J/m², in 3 of 34 films with an ending or moved ions that keep their phase. The largest gain was 0.09 J/m², or 8% of their mean surface energy. The records give the forms so found, but a film with no such start may have missed as much."], "members": [{"member": "n = 1", "note": "A film that we count as having left this phase is 0.21 J/m² lower in r²SCAN+rVV10. ZrO2's free Pbcn crystal isn't quite a minimum in r²SCAN+rVV10. Any faces with which it leaves its phase are passed over, so its faces needn't be those that it has at other thicknesses.", "r²SCAN+rVV10": 403.5, "r²SCAN": 343.6, "PBEsol": 355.2, "LDA": 394.5, "one-shot HSE06": 309.5, "HSE06": 312.3}, {"member": "n = 2", "note": "A film that we count as having left this phase is 0.21 J/m² lower in r²SCAN+rVV10. ZrO2's free Pbcn crystal isn't quite a minimum in r²SCAN+rVV10. Any faces with which it leaves its phase are passed over, so its faces needn't be those that it has at other thicknesses.", "r²SCAN+rVV10": 80.4, "r²SCAN": 54.7, "PBEsol": 70.3, "LDA": 24.1, "one-shot HSE06": 70.3, "HSE06": 72.1}], "agreement": {"margin": 3.0, "all methods": {"on_each_member's_sign": {"agree": 2, "disagree": 0}, "on_each_pair's_order": {"agree": 1, "disagree": 0}}, "r²SCAN against r²SCAN+rVV10": {"on_each_member's_sign": {"agree": 2, "disagree": 0}, "on_each_pair's_order": {"agree": 1, "disagree": 0}, "mean_difference": -42.8, "mean_absolute_difference_as_percent_of_the_mean_size": 17.7, "mean_absolute_difference_in_changes_between_members_as_percent_of_their_mean_size": 10.6}, "PBEsol against r²SCAN+rVV10": {"on_each_member's_sign": {"agree": 2, "disagree": 0}, "on_each_pair's_order": {"agree": 1, "disagree": 0}, "mean_difference": -29.2, "mean_absolute_difference_as_percent_of_the_mean_size": 12.1, "mean_absolute_difference_in_changes_between_members_as_percent_of_their_mean_size": 11.8}, "LDA against r²SCAN+rVV10": {"on_each_member's_sign": {"agree": 2, "disagree": 0}, "on_each_pair's_order": {"agree": 1, "disagree": 0}, "mean_difference": -32.7, "mean_absolute_difference_as_percent_of_the_mean_size": 13.5, "mean_absolute_difference_in_changes_between_members_as_percent_of_their_mean_size": 14.6}, "one-shot HSE06 against r²SCAN+rVV10": {"on_each_member's_sign": {"agree": 2, "disagree": 0}, "on_each_pair's_order": {"agree": 1, "disagree": 0}, "mean_difference": -52.1, "mean_absolute_difference_as_percent_of_the_mean_size": 21.5, "mean_absolute_difference_in_changes_between_members_as_percent_of_their_mean_size": 26.0}, "HSE06 against r²SCAN+rVV10": {"on_each_member's_sign": {"agree": 2, "disagree": 0}, "on_each_pair's_order": {"agree": 1, "disagree": 0}, "mean_difference": -49.8, "mean_absolute_difference_as_percent_of_the_mean_size": 20.6, "mean_absolute_difference_in_changes_between_members_as_percent_of_their_mean_size": 25.7}}}, {"quantity": "the film's gap, in eV", "methods_and_checks": ["Single points, in VASP unless another code is named, on r²SCAN+rVV10 structures that the learned potential PET-MAD searched, at 0 K with static nuclei. One-shot HSE06 is HSE06's energy and levels on r²SCAN+rVV10's orbitals, without self-consistency. The crystals' ionisation energies in HSE06, one-shot or self-consistent, against 9 from photoemission on oxides and GaN: 7% off on average (our mark is 10%), and 3 are too large in size; the changes between them are 71% off (mark 50%), and 24 of 27 go the right way. This missed our marks. A search with twice the effort, from another seed, found a lower form, by over 0.02 J/m², in 3 of 34 films with an ending or moved ions that keep their phase. The largest gain was 0.09 J/m², or 8% of their mean surface energy. The records give the forms so found, but a film with no such start may have missed as much. With hydrogen on the faces, the levels depend on which of several nearly tied arrangements is lowest. In 33 of our first 94 watered films with several forms, those within 0.1 eV of each other differed by over 0.5 eV in the vacuum's step, and by up to 1.9 eV, or 30% of an ionisation energy. One-shot gaps are wider than self-consistent ones by 10% in TiO2, 32% in CeO2, and within 5% of them in our other compounds that had both."], "members": [{"member": "n = 1", "note": "A film that we count as having left this phase is 0.21 J/m² lower in r²SCAN+rVV10. ZrO2's free Pbcn crystal isn't quite a minimum in r²SCAN+rVV10. Any faces with which it leaves its phase are passed over, so its faces needn't be those that it has at other thicknesses.", "r²SCAN+rVV10": 4.54, "one-shot HSE06": 5.73, "HSE06": 5.64}, {"member": "n = 2", "note": "A film that we count as having left this phase is 0.21 J/m² lower in r²SCAN+rVV10. ZrO2's free Pbcn crystal isn't quite a minimum in r²SCAN+rVV10. Any faces with which it leaves its phase are passed over, so its faces needn't be those that it has at other thicknesses.", "r²SCAN+rVV10": 4.9, "one-shot HSE06": 6.14, "HSE06": 6.05}], "agreement": {"margin": 0.05, "all methods": {"on_each_member's_sign": {"agree": 2, "disagree": 0}, "on_each_pair's_order": {"agree": 1, "disagree": 0}}, "one-shot HSE06 against r²SCAN+rVV10": {"on_each_member's_sign": {"agree": 2, "disagree": 0}, "on_each_pair's_order": {"agree": 1, "disagree": 0}, "mean_difference": 1.21, "mean_absolute_difference_as_percent_of_the_mean_size": 25.7, "mean_absolute_difference_in_changes_between_members_as_percent_of_their_mean_size": 13.9}, "HSE06 against r²SCAN+rVV10": {"on_each_member's_sign": {"agree": 2, "disagree": 0}, "on_each_pair's_order": {"agree": 1, "disagree": 0}, "mean_difference": 1.12, "mean_absolute_difference_as_percent_of_the_mean_size": 23.8, "mean_absolute_difference_in_changes_between_members_as_percent_of_their_mean_size": 13.9}}}, {"quantity": "the crystal's ionisation energy through the film's faces, as their mean, in eV", "methods_and_checks": ["Single points, in VASP unless another code is named, on r²SCAN+rVV10 structures that the learned potential PET-MAD searched, at 0 K with static nuclei. One-shot HSE06 is HSE06's energy and levels on r²SCAN+rVV10's orbitals, without self-consistency. The crystals' ionisation energies in HSE06, one-shot or self-consistent, against 9 from photoemission on oxides and GaN: 7% off on average (our mark is 10%), and 3 are too large in size; the changes between them are 71% off (mark 50%), and 24 of 27 go the right way. This missed our marks. A search with twice the effort, from another seed, found a lower form, by over 0.02 J/m², in 3 of 34 films with an ending or moved ions that keep their phase. The largest gain was 0.09 J/m², or 8% of their mean surface energy. The records give the forms so found, but a film with no such start may have missed as much. With hydrogen on the faces, the levels depend on which of several nearly tied arrangements is lowest. In 33 of our first 94 watered films with several forms, those within 0.1 eV of each other differed by over 0.5 eV in the vacuum's step, and by up to 1.9 eV, or 30% of an ionisation energy. One-shot gaps are wider than self-consistent ones by 10% in TiO2, 32% in CeO2, and within 5% of them in our other compounds that had both."], "members": [{"member": "n = 1", "note": "A film that we count as having left this phase is 0.21 J/m² lower in r²SCAN+rVV10. ZrO2's free Pbcn crystal isn't quite a minimum in r²SCAN+rVV10. Any faces with which it leaves its phase are passed over, so its faces needn't be those that it has at other thicknesses.", "r²SCAN+rVV10": 6.49, "one-shot HSE06": 7.23, "HSE06": 7.25}, {"member": "n = 2", "note": "A film that we count as having left this phase is 0.21 J/m² lower in r²SCAN+rVV10. ZrO2's free Pbcn crystal isn't quite a minimum in r²SCAN+rVV10. Any faces with which it leaves its phase are passed over, so its faces needn't be those that it has at other thicknesses.", "r²SCAN+rVV10": 6.87, "one-shot HSE06": 7.61, "HSE06": 7.65}], "agreement": {"margin": 0.05, "all methods": {"on_each_member's_sign": {"agree": 2, "disagree": 0}, "on_each_pair's_order": {"agree": 1, "disagree": 0}}, "one-shot HSE06 against r²SCAN+rVV10": {"on_each_member's_sign": {"agree": 2, "disagree": 0}, "on_each_pair's_order": {"agree": 1, "disagree": 0}, "mean_difference": 0.74, "mean_absolute_difference_as_percent_of_the_mean_size": 11.1, "mean_absolute_difference_in_changes_between_members_as_percent_of_their_mean_size": 0.0}, "HSE06 against r²SCAN+rVV10": {"on_each_member's_sign": {"agree": 2, "disagree": 0}, "on_each_pair's_order": {"agree": 1, "disagree": 0}, "mean_difference": 0.77, "mean_absolute_difference_as_percent_of_the_mean_size": 11.5, "mean_absolute_difference_in_changes_between_members_as_percent_of_their_mean_size": 5.3}}}, {"quantity": "the mean surface stress, in N/m", "methods_and_checks": ["Single points, in VASP unless another code is named, on r²SCAN+rVV10 structures that the learned potential PET-MAD searched, at 0 K with static nuclei. One-shot HSE06 is HSE06's energy and levels on r²SCAN+rVV10's orbitals, without self-consistency. It hasn't been checked against measurements. A search with twice the effort, from another seed, found a lower form, by over 0.02 J/m², in 3 of 34 films with an ending or moved ions that keep their phase. The largest gain was 0.09 J/m², or 8% of their mean surface energy. The records give the forms so found, but a film with no such start may have missed as much."], "members": [{"member": "n = 1", "note": "A film that we count as having left this phase is 0.21 J/m² lower in r²SCAN+rVV10. ZrO2's free Pbcn crystal isn't quite a minimum in r²SCAN+rVV10. Any faces with which it leaves its phase are passed over, so its faces needn't be those that it has at other thicknesses.", "r²SCAN+rVV10": -0.74}, {"member": "n = 2", "note": "A film that we count as having left this phase is 0.21 J/m² lower in r²SCAN+rVV10. ZrO2's free Pbcn crystal isn't quite a minimum in r²SCAN+rVV10. Any faces with which it leaves its phase are passed over, so its faces needn't be those that it has at other thicknesses.", "r²SCAN+rVV10": 0.23}]}]}